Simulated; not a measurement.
{"material": "Rh3Ga5", "space_group": "P-1 (2)", "method": "Plane-wave PAW DFT in our DFT code, on a perfect, fully ordered crystal, which may really be disordered, or stable only at another pressure or temperature. The main method, r²SCAN, relaxed it at 0 K within its space group, and searched its primitive cell for a lower electronic or magnetic state. Its Fermi surface is in r²SCAN, PBEsol, LAK (the meta-GGA of Lebeda, Aschebrock and Kümmel), HSE06 and r²SCAN with spin–orbit coupling, all from that structure and any moments, with no further search. Spin–orbit coupling is left out unless it's named. The interpolated bands were cut into sheets at a row of energies, for a thermal mean at 295 K, and Chambers's formula was summed over the electrons' semiclassical orbits on them, without magnetic breakdown. Except in any section on phonons, the scattering isn't calculated. Every state is assumed to have either the same mean free path λ or the same relaxation time, whose size then cancels from the weak-field Hall coefficient. In r²SCAN with spin–orbit coupling the sheets are the program's coarser ones, since the run with the usual ones failed. The Hall tensors for assumed scattering in r²SCAN with spin–orbit coupling, at 295 K, and any bands' parts of them, come instead from further runs, in which our own code summed the weak-field limit of Chambers's formula over the sheets' triangles, with no orbits. Those sheets were cut at the usual accuracy.", "definitions": "The Hall tensor R is that of E = (R B) × J, and is negative for electrons. Its mean is a third of its trace. The Hall density is 1/|eR|, from that mean, and counts the carriers only for a single round pocket. ρλ is the resistivity times an equal path, and its mean is that of the mean conductivity. The Hall mobility is the size of the mean R over the mean resistivity, so in an anisotropic metal it mixes directions. It's left out where the anisotropy is extreme, or puts it above the mobility for every choice of axes. The ballistic conductance is per area of the named plane. x lies along a, y in the plane of a and b, and z at right angles to both.", "tests": "Our tests, as shares of a Hall tensor's largest component (or of 0.5e-10 m³/C, if that is more), for assumed scattering: in the main method, finer meshes and sheets moved about 4,000 metals' tensors at 0 K by a median 0.3%, about one in 100 by over 10%, and the worst by 56%. Our own sum over the triangles stands in for the orbits where the usual sheets failed, where ρλ differs over tenfold between directions, or where the tensors at 0 and 295 K lie very far apart. In PBEsol, VASP with BoltzTraP2 repeated 131 cells of up to 8 atoms within a median 2.5% for equal paths and 5% for equal times, though a tenth were over about 20% off, and the worst 73%. The finer settings moved the mean transverse magnetoresistance at 100 T nm by a median 0.3% of itself and up to 20%, where it's over 0.001%. HSE06's k-mesh is twice as coarse as the others', and neither it nor the phonons' meshes were tested.", "lab_check": "Our Hall coefficients missed their lab check, which was fixed beforehand for equal paths. In 15 nonmagnetic compounds at room temperature, two of them silicides and none an aluminide, the main method's differed from the measured ones by a median 59%, with one sign wrong, and 5 of 14 elements' signs were wrong too. For equal times the compounds' differed by 57%, with no sign wrong. With the phonons' own scattering they differed by 39%, with no sign wrong, in the 14 that gave a value. Most of the measurements are of films or were read off figures, and three doubtful ones were left out. Other studies of three of our worst misses, which we looked for only afterwards, differ from those used by up to tenfold and lie nearer to ours, so these figures may overstate our errors up to twofold.", "series": ["The Ga–Rh system: Hall coefficients"], "doubts": ["Some of these results are doubtful; see the notes after them."], "with_the_phonons'_scattering": "Its phonons weren't calculated, so its stability is unchecked too.", "Hall_coefficient_at_295_K_for_assumed_scattering_1e-10_m3_C": {"r²SCAN": {"equal_mean_free_paths": {"xx": -1.67, "xy": -5.08, "xz": 1.21, "yx": -3.29, "yy": -2.98, "yz": -2.01, "zx": 0.657, "zy": -3.24, "zz": 5.17, "mean": 0.174}, "equal_relaxation_times": {"xx": 24.4, "xy": -1.42, "xz": 1.01, "yx": -0.494, "yy": 19.2, "yz": 0.603, "zx": 0.302, "zy": -0.07, "zz": 30.1, "mean": 24.6}}, "PBEsol": {"equal_mean_free_paths": {"xx": -1.32, "xy": -5.7, "xz": 2.0, "yx": -3.77, "yy": -2.4, "yz": -1.88, "zx": 1.5, "zy": -3.1, "zz": 5.01, "mean": 0.433}, "equal_relaxation_times": {"xx": 21.4, "xy": -2.08, "xz": 2.2, "yx": -1.04, "yy": 16.3, "yz": 1.64, "zx": 1.09, "zy": 0.849, "zz": 29.6, "mean": 22.4}}, "LAK": {"equal_mean_free_paths": {"xx": -3.73, "xy": -5.12, "xz": 1.21, "yx": -3.34, "yy": -3.6, "yz": -2.17, "zx": 0.527, "zy": -3.65, "zz": 3.96, "mean": -1.12}, "equal_relaxation_times": {"xx": 28.2, "xy": -0.835, "xz": 0.225, "yx": 0.126, "yy": 23.0, "yz": -0.908, "zx": 0.125, "zy": -1.69, "zz": 30.3, "mean": 27.2}}, "HSE06": {"equal_mean_free_paths": {"xx": -2.35, "xy": -7.22, "xz": -0.567, "yx": -4.45, "yy": -2.32, "yz": -3.72, "zx": -1.19, "zy": -6.2, "zz": 13.8, "mean": 3.05}, "equal_relaxation_times": {"xx": 31.7, "xy": -1.59, "xz": -2.35, "yx": -0.654, "yy": 27.2, "yz": -1.3, "zx": -3.33, "zy": -2.86, "zz": 46.9, "mean": 35.3}}, "r²SCAN with spin–orbit coupling": {"equal_mean_free_paths": {"xx": -0.306, "xy": -6.01, "xz": 1.15, "yx": -3.9, "yy": -2.02, "yz": -2.95, "zx": 0.707, "zy": -4.47, "zz": 6.18, "mean": 1.28}, "equal_relaxation_times": {"xx": 24.7, "xy": -2.51, "xz": 1.34, "yx": -1.23, "yy": 19.2, "yz": -0.151, "zx": 0.489, "zy": -1.1, "zz": 32.1, "mean": 25.3}}}, "its_mean_for_equal_paths": {"sign": "The methods disagree on its sign.", "range_across_methods_1e-10_m3_C": 4.17, "as_percent_of_their_mean_size": 340.0, "equal_times_give_the_opposite_sign_in": ["LAK"]}, "from_that_mean": {"HSE06": {"sign": "as of holes", "Hall_density_1e22_per_cm3": 2.04, "Hall_density_per_atom": 0.306, "Hall_mobility_for_each_nm_of_path_cm2_V_s": 0.556}, "r²SCAN with spin–orbit coupling": {"sign": "as of holes", "Hall_density_1e22_per_cm3": 4.86, "Hall_density_per_atom": 0.728, "Hall_mobility_for_each_nm_of_path_cm2_V_s": 0.269}}, "by_band_in_r²SCAN_for_equal_paths": {"about": "The bands near the Fermi level, upwards in energy, but for those with next to no part. Two that a screw axis sticks together on a face of the zone count as one.", "bands": [{"percent_of_the_conductivity": 48.7, "part_of_the_mean_Hall_coefficient_1e-10_m3_C": 20.2}, {"percent_of_the_conductivity": 48.9, "part_of_the_mean_Hall_coefficient_1e-10_m3_C": -17.5}, {"percent_of_the_conductivity": 2.4, "part_of_the_mean_Hall_coefficient_1e-10_m3_C": -2.44}]}, "magnetoresistance": {"about": "The rise of the resistivity in a field, in % and to no finer than 0.001, for equal paths. It depends only on the field times the path. A mean is over fields and currents along x, y and z. These values have no lab check.", "transverse_mean": {"r²SCAN": {"100 T nm": 2.4, "1000 T nm": 73.0}, "PBEsol": {"100 T nm": 2.3, "1000 T nm": 72.0}, "LAK": {"100 T nm": 2.4, "1000 T nm": 75.0}, "HSE06": {"100 T nm": 2.3, "1000 T nm": 69.0}, "r²SCAN with spin–orbit coupling": {"100 T nm": 2.2, "1000 T nm": 71.0}}, "longitudinal_mean": {"r²SCAN": {"100 T nm": 0.87, "1000 T nm": 18.0}, "PBEsol": {"100 T nm": 0.87, "1000 T nm": 18.0}, "LAK": {"100 T nm": 0.88, "1000 T nm": 17.0}, "HSE06": {"100 T nm": 0.74, "1000 T nm": 15.0}, "r²SCAN with spin–orbit coupling": {"100 T nm": 0.74, "1000 T nm": 17.0}}, "in_r²SCAN_at_100_T_nm": {"field along x": {"current along x": 0.81, "current along y": 2.1, "current along z": 1.7}, "field along y": {"current along x": 2.4, "current along y": 1.1, "current along z": 2.0}, "field along z": {"current along x": 3.0, "current along y": 3.2, "current along z": 0.71}}}, "Fermi_surface": {"r²SCAN": {"rho_lambda_1e-16_ohm_m2": {"xx": 41.1, "xy": -1.73, "xz": -3.45, "yx": -1.73, "yy": 59.2, "yz": -0.29, "zx": -3.45, "zy": -0.29, "zz": 43.6, "mean": 46.4}, "mean_speed_1e5_m_s": 3.35, "ballistic_conductance_1e15_S_m2": {"(001)": 0.166, "(100)": 0.18, "(010)": 0.142, "(110)": 0.167, "(101)": 0.178, "(011)": 0.16, "(111)": 0.17}}, "PBEsol": {"rho_lambda_1e-16_ohm_m2": {"xx": 37.6, "xy": -2.54, "xz": -2.86, "yx": -2.54, "yy": 53.6, "yz": -0.359, "zx": -2.86, "zy": -0.359, "zz": 40.3, "mean": 42.5}, "mean_speed_1e5_m_s": 3.18, "ballistic_conductance_1e15_S_m2": {"(001)": 0.18, "(100)": 0.197, "(010)": 0.156, "(110)": 0.184, "(101)": 0.193, "(011)": 0.175, "(111)": 0.187}}, "LAK": {"rho_lambda_1e-16_ohm_m2": {"xx": 46.1, "xy": -1.12, "xz": -4.09, "yx": -1.12, "yy": 66.1, "yz": -0.566, "zx": -4.09, "zy": -0.566, "zz": 46.7, "mean": 51.2}, "mean_speed_1e5_m_s": 3.38, "ballistic_conductance_1e15_S_m2": {"(001)": 0.154, "(100)": 0.163, "(010)": 0.128, "(110)": 0.15, "(101)": 0.162, "(011)": 0.147, "(111)": 0.154}}, "HSE06": {"rho_lambda_1e-16_ohm_m2": {"xx": 47.7, "xy": -0.931, "xz": -1.96, "yx": -0.931, "yy": 75.0, "yz": -0.806, "zx": -1.96, "zy": -0.806, "zz": 49.3, "mean": 54.9}, "mean_speed_1e5_m_s": 4.05, "ballistic_conductance_1e15_S_m2": {"(001)": 0.144, "(100)": 0.151, "(010)": 0.116, "(110)": 0.137, "(101)": 0.148, "(011)": 0.137, "(111)": 0.14}}, "r²SCAN with spin–orbit coupling": {"rho_lambda_1e-16_ohm_m2": {"xx": 42.4, "xy": -1.95, "xz": -3.57, "yx": -1.95, "yy": 60.3, "yz": 0.321, "zx": -3.57, "zy": 0.321, "zz": 44.7, "mean": 47.7}, "mean_speed_1e5_m_s": 3.28, "ballistic_conductance_1e15_S_m2": {"(001)": 0.162, "(100)": 0.175, "(010)": 0.139, "(110)": 0.162, "(101)": 0.172, "(011)": 0.156, "(111)": 0.165}}}, "at_0_K": {"Hall_coefficient_1e-10_m3_C": {"r²SCAN": {"equal_mean_free_paths": {"xx": -6.76, "xy": -3.48, "xz": 2.31, "yx": -2.25, "yy": -4.5, "yz": -1.87, "zx": 1.23, "zy": -2.6, "zz": 5.11, "mean": -2.05}, "equal_relaxation_times": {"xx": 24.2, "xy": 0.601, "xz": 0.987, "yx": 0.894, "yy": 20.6, "yz": 0.209, "zx": 0.366, "zy": -0.039, "zz": 29.7, "mean": 24.8}}, "PBEsol": {"equal_mean_free_paths": {"xx": -5.04, "xy": -6.1, "xz": 3.17, "yx": -4.12, "yy": -3.69, "yz": -1.82, "zx": 2.53, "zy": -2.82, "zz": 2.1, "mean": -2.21}, "equal_relaxation_times": {"xx": 20.5, "xy": -1.18, "xz": 2.11, "yx": -0.638, "yy": 16.9, "yz": 1.47, "zx": 1.14, "zy": 1.11, "zz": 27.8, "mean": 21.7}}, "LAK": {"equal_mean_free_paths": {"xx": -7.85, "xy": -4.62, "xz": 2.09, "yx": -3.09, "yy": -2.88, "yz": -0.812, "zx": 0.974, "zy": -1.48, "zz": 3.82, "mean": -2.3}, "equal_relaxation_times": {"xx": 29.4, "xy": 1.87, "xz": -0.277, "yx": 1.78, "yy": 29.6, "yz": -2.06, "zx": 0.061, "zy": -2.19, "zz": 29.5, "mean": 29.5}}, "HSE06": {"equal_mean_free_paths": {"xx": -5.92, "xy": -8.18, "xz": -0.383, "yx": -4.82, "yy": -3.9, "yz": -3.98, "zx": -0.766, "zy": -6.22, "zz": 7.84, "mean": -0.66}, "equal_relaxation_times": {"xx": 33.7, "xy": -1.78, "xz": -3.74, "yx": -0.938, "yy": 31.5, "yz": -4.2, "zx": -4.97, "zy": -7.12, "zz": 63.1, "mean": 42.8}}, "r²SCAN with spin–orbit coupling": {"equal_mean_free_paths": {"xx": -2.17, "xy": -6.29, "xz": 2.81, "yx": -4.34, "yy": -0.331, "yz": -1.94, "zx": 2.0, "zy": -2.8, "zz": 7.28, "mean": 1.59}, "equal_relaxation_times": {"xx": 25.8, "xy": -2.28, "xz": 1.37, "yx": -1.3, "yy": 22.2, "yz": -1.37, "zx": 0.519, "zy": -2.11, "zz": 34.4, "mean": 27.5}}}, "largest_change_of_a_component_with_finer_meshes_and_sheets_in_r²SCAN": {"equal_mean_free_paths": {"1e-10_m3_C": 0.032, "percent_of_the_largest_component": 0.5}, "equal_relaxation_times": {"1e-10_m3_C": 0.042, "percent_of_the_largest_component": 0.1}}}, "copper_calculated_likewise": {"Hall_coefficient_at_295_K_1e-10_m3_C": {"with_the_phonons'_scattering": {"r²SCAN": -0.399, "PBEsol": -0.389, "RPBE": -0.477}, "equal_mean_free_paths": {"r²SCAN": -0.357, "PBEsol": -0.358, "LAK": -0.35, "HSE06": -0.375}, "equal_relaxation_times": {"r²SCAN": -0.452, "PBEsol": -0.453, "LAK": -0.444, "HSE06": -0.472}}, "transverse_magnetoresistance_at_100_T_nm_percent": {"r²SCAN": 0.027, "PBEsol": 0.027, "LAK": 0.027, "HSE06": 0.028}}, "structure_in_r²SCAN": {"conventional_cell": {"lengths_A": [4.9684, 6.6511, 7.8965], "angles_deg": [100.94, 104.64, 101.36]}, "primitive_vectors_A": [[4.9684, 0.0, 0.0], [-1.3104, 6.5207, 0.0], [-1.9964, -1.9301, 7.3921]], "fractional_sites": [["Rh", 0.0462, 0.3045, 0.4224], ["Rh", 0.9538, 0.6955, 0.5776], ["Rh", 0.1357, 0.3271, 0.0499], ["Rh", 0.8643, 0.6729, 0.9501], ["Rh", 0.3477, 0.0134, 0.2243], ["Rh", 0.6523, 0.9866, 0.7757], ["Ga", 0.0497, 0.6401, 0.2726], ["Ga", 0.9503, 0.3599, 0.7274], ["Ga", 0.1812, 0.9734, 0.8725], ["Ga", 0.8188, 0.0266, 0.1275], ["Ga", 0.2728, 0.0386, 0.5356], ["Ga", 0.7272, 0.9614, 0.4644], ["Ga", 0.4153, 0.6782, 0.0484], ["Ga", 0.5847, 0.3218, 0.9516], ["Ga", 0.4593, 0.595, 0.6525], ["Ga", 0.5407, 0.405, 0.3475]]}, "notes_on_the_results": {"doubts": ["For a field along at least one axis, the Hall coefficient's sign depends on the scattering.", "In r²SCAN its bands' parts of the mean Hall coefficient for equal paths nearly cancel, so unequal scattering could change even its sign."]}, "run_times": ["relaxation of the crystal in our DFT code, with no result as it ran out of memory: 1,054 s on 32 vCPUs (AMD EPYC 9755).", "r²SCAN relaxation of the crystal, with a search for lower electronic states, in our DFT code (16 atoms): 75 s on one H100.", "r²SCAN Fermi sheets at 295 K, with their orbits in a magnetic field, in our DFT code (16 atoms): 266 s on 16 vCPUs (AMD EPYC).", "r²SCAN Fermi sheets at 0 K, with their orbits in a magnetic field, in our DFT code, 2 runs (16 atoms): 85 to 535 s each on 16 vCPUs (AMD EPYC, Intel Xeon).", "PBEsol Fermi sheets at 295 K, with their orbits in a magnetic field, in our DFT code (16 atoms): 381 s on 16 vCPUs (Intel Xeon).", "PBEsol Fermi sheets at 0 K, with their orbits in a magnetic field, in our DFT code (16 atoms): 97 s on 16 vCPUs (Intel Xeon).", "LAK Fermi sheets at 295 K, with their orbits in a magnetic field, in our DFT code (16 atoms): 599 s on 16 vCPUs (Intel Xeon).", "LAK Fermi sheets at 0 K, with their orbits in a magnetic field, in our DFT code (16 atoms): 108 s on 16 vCPUs (AMD EPYC).", "HSE06 Fermi sheets at 295 K, with their orbits in a magnetic field, in our DFT code (16 atoms): 434 s on 16 vCPUs (AMD EPYC).", "HSE06 Fermi sheets at 0 K, with their orbits in a magnetic field, in our DFT code (16 atoms): 644 s on 16 vCPUs (Intel Xeon).", "r²SCAN with spin–orbit coupling Fermi sheets at 295 K, with their orbits in a magnetic field, in our DFT code, in which at least one calculation stopped for want of memory, 2 runs: 277 to 333 s each on 16 vCPUs (AMD EPYC 9755).", "r²SCAN with spin–orbit coupling Fermi sheets at 295 K, with their orbits in a magnetic field, in our DFT code (16 atoms): 299 s on 32 vCPUs (AMD EPYC 9755).", "r²SCAN with spin–orbit coupling Fermi sheets at 0 K, with their orbits in a magnetic field, in our DFT code, in which at least one calculation stopped for want of memory: 380 s on 16 vCPUs (Intel Xeon).", "r²SCAN with spin–orbit coupling Fermi sheets at 0 K, with their orbits in a magnetic field, in our DFT code (16 atoms): 251 s on 32 vCPUs (AMD EPYC).", "r²SCAN with spin–orbit coupling Fermi sheets at 295 K, for the sum over their triangles, in our DFT code, in which at least one calculation stopped for want of memory: 185 s on 16 vCPUs (AMD EPYC).", "r²SCAN with spin–orbit coupling Fermi sheets at 295 K, for the sum over their triangles, in our DFT code, in which at least one calculation stopped for want of memory (16 atoms): 430 s on 32 vCPUs (AMD EPYC).", "r²SCAN with spin–orbit coupling Fermi sheets at 295 K, for the sum over their triangles, in our DFT code (16 atoms): 1,119 s on 32 vCPUs (AMD EPYC)."]}